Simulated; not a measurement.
{"formula": "Tl2TbTmS4", "space_group": "P2/m", "property": "effective masses", "method": {"name": "r²SCAN+rVV10 without spin–orbit coupling or phonons, as the bare bands' conductivity masses, averaged over each edge's carriers at 300 K", "program": "Our DFT code and BoltzTraP2 26.3.1", "known_error": "We have no test with 4f electrons in the core, and in our tests against HSE06 with spin–orbit coupling, r²SCAN's mean masses were 8% off for the electrons of 12 semiconductors and 13% off for the holes of nine, which were mostly too light."}, "notes": ["A carrier's mass is the harmonic mean over directions.", "The distance to the next band is the least at one k-point, among the states within 0.1 eV of the edge.", "Spin–orbit coupling on its heavy atoms can change the masses markedly.", "Real 4f levels, which are left out, can lie within the gap, and then take the place of a band edge.", "Coordinates of k are in the reciprocal axes of the conventional cell.", "The remaining notes are on the crystal's structure and ground state.", "Tb and Tm are calculated as trivalent, with their 4f electrons held in the core, so those moments and levels are left out. Their PAW files are pslibrary's, regenerated with an added f projector that was set by agreement with VASP.", "Tm's empty 4f level may really lie below the conduction band, and narrow the gap.", "The gap in r²SCAN+rVV10 is typically 20 to 30% too narrow, by our tests.", "With spin–orbit coupling a gap in r²SCAN+rVV10 is usually too narrow, so it needn't be nearer the real one than the gap without.", "The ground state's values with spin–orbit coupling are our DFT code's without it, plus the changes that VASP finds in r²SCAN, since our DFT code can't add it with our PAW files that hold 4f electrons in the core."], "caution": "The crystal's structure or ground state is in some doubt; see the notes after the results.", "structure": {"cell": {"a": 6.869, "b": 3.965, "c": 7.804, "beta": 107.06}, "sites": [["Tl", "1a", 0, 0, 0], ["Tl", "1e", 0.5, 0.5, 0], ["Tb", "1f", 0, 0.5, 0.5], ["Tm", "1g", 0.5, 0, 0.5], ["S", "2m", 0.2378, 0, 0.6999], ["S", "2n", 0.2717, 0.5, 0.3021]], "relaxed_in": "r²SCAN+rVV10", "starting_structure": "a calculated one from the Alexandria database"}, "values": {"electron_mass_mₑ": 0.87, "electron_masses_by_direction_mₑ": {"at 9° from the normal to the ab plane": 0.62, "at 9° from a": 1.1, "along b": 1.1}, "electron_density_of_states_mass_mₑ": 1.0, "effective_density_of_conduction_states_at_300_K_per_cm3": 2.6e+19, "conduction_bottom_at": "zone-boundary point k = (0.5, 0.5, −0.5)", "distance_to_the_next_conduction_band_eV": 0.1, "hole_mass_mₑ": 0.36, "hole_masses_by_direction_mₑ": {"normal to the ab plane": 0.19, "along b": 0.62, "along a": 0.62}, "hole_density_of_states_mass_mₑ": 0.41, "effective_density_of_valence_states_at_300_K_per_cm3": 6.5e+18, "valence_top_at": "zone-boundary point k = (0, 0, 0.5)", "distance_to_the_next_valence_band_eV": 0.84}, "ground_state": {"method": "r²SCAN+rVV10", "program": "our DFT code", "energy_above_hull_meV_per_atom": 2, "magnetic_order_without_4f_moments": "none"}, "notes_on_the_results": {"notes": ["The remaining notes are on the crystal's structure and ground state.", "The ground state's band edges weren't searched for again with spin–orbit coupling, so its gap with that may be too wide."]}, "run_times": {"this_property": ["Our DFT code, r²SCAN+rVV10 single point with band energies, 5 runs (8 atoms, 50 k-points): from 7 s (bands at 80 k-points) to 13 s (bands at 287 k-points) on 16 vCPUs (Intel Xeon), summing to 49 s.", "BoltzTraP2, band interpolation and Boltzmann transport (8 atoms, 5 bands, 582 irreducible k-points): 6 s on 4 vCPUs (AMD EPYC).", "Together these used 13 vCPU-minutes."]}}